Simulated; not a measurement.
{"formula": "MgV6O5F19", "space_group": "P1", "property": "Bader charges", "method": {"name": "r²SCAN+U+rVV10 (U = 1 eV on V), with Bader's analysis of the density", "program": "our DFT code", "known_error": "In our tests on over 100 crystals, our DFT code's and VASP's mean charges of an element differed by 0.01 e in the median, and by about 0.3 e at most, in perchlorates, where our DFT code's match a calculation with all the electrons."}, "notes": ["Sites are numbered by element in the order of the structure's list, and are given only where an element's atoms differ by 0.05 e or more.", "A Bader charge is not an oxidation state: in a salt it's usually smaller, and in an alloy it also counts how the atoms share the space.", "Our own script averages the atoms' charges, and gives any maximum of the density on a bond between two like atoms of a non-metal or metalloid to those atoms.", "The remaining notes are on the crystal's structure and ground state.", "In our tests on five chlorides and bromides, the gap in r²SCAN with a U was up to 1.5 eV too narrow. We have tested no fluoride, whose gap may be several eV too narrow.", "r²SCAN+U+rVV10 can choose the wrong magnetic order, or give one to a crystal that really has none.", "A U can give moments to a compound with one d electron that really has none, as it does the metal SrVO₃, and VO₂, whose ions really pair."], "caution": "The crystal's structure or ground state is in some doubt; see the notes after the results.", "structure": {"cell": {"a": 5.129, "b": 5.267, "c": 14.445, "alpha": 79.51, "beta": 89.72, "gamma": 89.41}, "sites": [["Mg", "1a", -0.0042, -0.0017, 0.0034], ["V", "1a", 0.2896, 0.8223, 0.8006], ["V", "1a", 0.288, 0.5543, 0.4861], ["V", "1a", 0.3056, 0.1326, 0.1744], ["V", "1a", 0.7438, 0.6149, 0.1702], ["V", "1a", 0.7729, 0.028, 0.4809], ["V", "1a", 0.7748, 0.3155, 0.7919], ["O", "1a", 0.4492, 0.4177, 0.1798], ["O", "1a", 0.4553, 0.7909, 0.5085], ["O", "1a", 0.5337, 0.6365, 0.8288], ["O", "1a", 0.5437, 0.9182, 0.1904], ["O", "1a", 0.953, 0.0685, 0.7804], ["F", "1a", 0.0551, 0.5743, 0.7779], ["F", "1a", 0.0616, 0.2266, 0.4538], ["F", "1a", 0.0562, 0.8457, 0.1383], ["F", "1a", 0.149, 0.4288, 0.5941], ["F", "1a", 0.1409, 0.0656, 0.2802], ["F", "1a", 0.1586, 0.789, 0.9253], ["F", "1a", 0.2993, 0.1806, 0.043], ["F", "1a", 0.3519, 0.5674, 0.3668], ["F", "1a", 0.3454, 0.9319, 0.6826], ["F", "1a", 0.4457, 0.1265, 0.8269], ["F", "1a", 0.5641, 0.3077, 0.5102], ["F", "1a", 0.6391, 0.4481, 0.6811], ["F", "1a", 0.6493, 0.0805, 0.367], ["F", "1a", 0.7024, 0.7553, 0.0427], ["F", "1a", 0.8299, 0.2769, 0.9272], ["F", "1a", 0.8443, 0.9261, 0.5983], ["F", "1a", 0.8595, 0.5601, 0.2822], ["F", "1a", 0.9387, 0.3418, 0.1346], ["F", "1a", 0.9714, 0.734, 0.452]], "relaxed_in": "r²SCAN+U+rVV10 (U = 1 eV on V)", "starting_structure": "a calculated one from the Materials Project"}, "values": {"mean_charges_e": {"Mg": 1.8, "V": 2.43, "O": -0.84, "F": -0.64}, "charges_of_unlike_sites_e": {"V1": 2.49, "V2": 2.51, "V3": 2.45, "V4": 2.39, "V5": 2.42, "V6": 2.29, "O1": -0.92, "O2": -0.78, "O3": -0.75, "O4": -0.87, "O5": -0.89, "F1": -0.67, "F2": -0.66, "F3": -0.78, "F4": -0.53, "F5": -0.54, "F6": -0.75, "F7": -0.71, "F8": -0.55, "F9": -0.52, "F10": -0.68, "F11": -0.67, "F12": -0.62, "F13": -0.56, "F14": -0.71, "F15": -0.79, "F16": -0.53, "F17": -0.51, "F18": -0.71, "F19": -0.66}, "mean_basin_volumes_Å3": {"Mg": 4.9, "V": 6.5, "O": 14.1, "F": 14.1}}, "ground_state": {"method": "r²SCAN+U+rVV10", "program": "our DFT code", "energy_above_hull_meV_per_atom": 60, "magnetic_order": "antiferromagnetic"}, "notes_on_the_results": {"notes": ["The remaining notes are on the crystal's structure and ground state.", "Another structure of this formula, one from the Materials Project in space group P1 too but with its atoms arranged differently, lies 21 meV per atom below the crystal."]}, "run_times": {"this_property": ["Our DFT code, r²SCAN+U+rVV10 single point with Bader charges (62 atoms, 64 k-points, spin-polarised): 21 min on 16 vCPUs (Intel Xeon)."]}}